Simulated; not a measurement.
{"material": "amorphous SiO₂/largely crystalline HfO₂ with an oxide layer of 75% Nb and 25% Sn", "family": "dipole layers between amorphous silica and largely crystalline hafnia", "design": {"dopant": "Nb", "codopant": "Sn", "share": 25}, "added_cations_1e14_per_cm2": {"Nb": 5.44, "Sn": 1.81}, "method": "Learned potentials made this structure. NEP89 quenched the two films, and PET-MAD relaxed them, and then, with every mass set to 25 u, melted the middle of the stack at 5000 K, held it at 3200 K for 4.5 ps, cooled it to 1400 K in 9 ps and then to 100 K, and relaxed it. r²SCAN at 500 eV (PAW, Γ point, dipole correction) then relaxed it for up to 12 steps, towards 0.12 eV/Å. Atoms tagged 0 stayed where the potentials put them, and those tagged 2 moved as one body. The undoped stacks' and crystalline oxides' values were calculated beforehand in the DFT code, with the same PAW files. A threshold shift is the vacuum step of a blank, which is the same stack with a layer of HfO₂, less this stack's.", "check_against_measurements": "This method missed its check: for six elements, differences between mean shifts were 0.32 V off, where 0.25 was allowed and predicting no change gives 0.44. That supports a large change's direction, and not its size. The other quantities are unchecked. No measured shift was compared for Nb. No measured shift was compared for Sn.", "limits": "There is no silicon channel, gate metal or fixed charge, and the layer was put at the interface by hand. The potentials have no explicit long-range electrostatics. PET-MAD's energies favour large dipoles more than r²SCAN's do, so it probably exaggerates differences between layers. The slab's free faces can set its gap. The melt's height is fixed by an assumed volume for each oxide, which the added thickness mostly repeats.", "note": "This is one small glass. Its step scatters from glass to glass by 0.6 to 1.2 V, depending on the layer, so only the mean of many is a prediction. A state's shares are as the DFT code divides it among the atoms, and another division would give other shares.", "zero_of_the_shifts": "The blank only adds HfO₂ to HfO₂, which should shift nothing, yet its vacuum step lies 0.26 ± 0.05 V from that of the stack with no layer, for an unknown cause. So the zero of these shifts is unsure by about that much, and those from the blank were mostly more negative than the measured ones. This layer's mean shift is negative from the blank and positive from the stack with no layer, so the calculation doesn't show which way it moves a threshold.", "threshold_shift_of_all_cells_V": {"mean": -0.261, "standard_error": 0.077, "cells": 123, "mean_from_the_stack_with_no_layer": 0.012}, "r2SCAN": {"vacuum_step_hafnia_less_silica_eV": -0.29, "slab_gap_eV": 2.097, "highest_filled_state_shares": {"O": 0.95, "Si": 0.0, "Hf": 0.04, "Nb": 0.0, "Sn": 0.0}, "lowest_empty_state_shares": {"O": 0.54, "Si": 0.07, "Hf": 0.0, "Nb": 0.0, "Sn": 0.39}, "threshold_shift_V": -1.23, "largest_force_left_eV_per_angstrom": 0.093, "dopants": {"Nb": {"effective_coordination_number": 4.97, "oxygen_bond_angstrom": 1.931, "share_of_its_oxygens_on_Si": 0.07, "share_of_its_oxygens_on_Hf": 0.7}, "Sn": {"effective_coordination_number": 4.6, "oxygen_bond_angstrom": 2.008, "share_of_its_oxygens_on_Si": 0.5, "share_of_its_oxygens_on_Hf": 0.2}}, "Si_O_Si_bridges": 43, "oxygens_on_one_Si": 10, "O_O_bonds": 0}, "structure_from_the_learned_potentials": {"cell_angstrom": [10.5, 10.5, 30.0], "elements": "O Si O Si O O O Si O O Si Si O O Si Si O Si O Si O O O O O O Si O O Si Si O Si O O O O O O O O O Si O Si Si Si Si O O O O O O O O Si Si O O O O Si Si O O Si O O O O Si O O Hf O Hf O O O O O O O Hf Hf O Hf O O O O O O O O O O O Hf O Hf O O O Hf Hf O Hf O Hf O O O O Hf O O O O O Hf Hf Hf O Hf O Hf O O O O O Hf Hf O Hf Hf Hf O Hf O Hf O O O O O O Nb O O O O Nb Sn O O O O Nb O Nb O O O O Sn Nb O Nb", "tags": "100110101110011100010110001110011100100000011001011110001000101100111110121121111111111222122111222222212111222122212121222111112221211222211122111111111111111111111111111", "positions_angstrom": [[6.23, 1.612, 12.252], [8.084, 5.656, 6.792], [2.458, 1.23, 7.988], [10.075, 0.281, 12.65], [4.042, 5.838, 10.036], [4.621, 7.228, 5.697], [2.21, 3.709, 10.116], [8.967, 0.831, 7.376], [3.831, 7.989, 12.145], [5.962, 8.109, 10.68], [3.419, 4.619, 10.919], [7.81, 8.662, 6.993], [7.625, 8.585, 8.626], [8.507, 6.073, 11.103], [2.532, 7.021, 12.225], [6.652, 9.225, 9.736], [8.011, 5.58, 8.42], [2.859, 3.557, 5.959], [8.404, 7.239, 6.465], [6.216, 6.046, 14.434], [5.014, 1.647, 7.434], [6.701, 6.903, 15.779], [0.252, 1.768, 12.582], [6.356, 9.006, 6.361], [0.539, 3.223, 8.156], [4.599, 8.04, 8.16], [5.944, 2.869, 11.276], [7.581, 5.227, 13.79], [5.985, 7.013, 13.159], [5.016, 5.669, 6.111], [3.93, 6.607, 8.586], [7.446, 10.245, 10.729], [1.219, 7.402, 9.395], [2.797, 5.381, 12.215], [9.648, 1.973, 6.427], [4.716, 5.544, 7.689], [1.149, 1.465, 10.036], [10.43, 6.488, 9.144], [6.643, 5.344, 6.027], [5.637, 10.237, 8.95], [2.336, 6.854, 8.344], [2.965, 3.714, 7.57], [6.07, 1.26, 8.581], [7.033, 4.009, 11.538], [5.428, 8.187, 12.226], [10.417, 3.417, 6.638], [4.815, 8.59, 6.631], [5.838, 7.408, 17.099], [9.85, 0.458, 8.67], [10.309, 10.056, 11.221], [8.467, 0.345, 12.991], [3.518, 5.007, 18.782], [1.638, 7.215, 10.919], [3.967, 4.629, 5.364], [7.546, 1.38, 7.934], [0.984, 8.976, 9.236], [7.035, 0.205, 12.239], [3.644, 0.997, 6.846], [3.87, 9.921, 6.416], [9.304, 4.615, 6.407], [4.474, 3.531, 11.454], [1.226, 3.705, 5.655], [9.125, 5.604, 9.633], [8.19, 4.9, 12.233], [8.76, 9.914, 6.588], [3.258, 1.998, 5.599], [0.412, 10.453, 9.756], [5.994, 9.598, 12.823], [5.989, 2.333, 9.763], [9.556, 4.099, 12.587], [3.564, 10.289, 18.693], [2.073, 2.758, 8.522], [1.524, 5.143, 20.28], [3.36, 9.037, 22.814], [8.66, 3.648, 19.239], [5.128, 3.608, 17.15], [1.607, 7.923, 23.1], [1.656, 2.427, 20.97], [2.36, 0.989, 16.108], [5.06, 5.2, 20.777], [5.077, 10.46, 20.776], [0.368, 7.438, 18.727], [5.154, 2.468, 20.972], [8.697, 5.027, 20.813], [3.384, 1.075, 20.522], [3.335, 6.301, 20.495], [3.412, 7.816, 19.247], [10.358, 0.01, 24.203], [8.606, 4.107, 24.629], [5.105, 4.107, 24.636], [5.346, 8.98, 17.22], [8.609, 1.302, 24.578], [1.61, 9.361, 24.627], [5.259, 7.693, 20.996], [10.053, 0.165, 16.846], [1.53, 7.656, 20.973], [10.357, 9.037, 22.813], [8.606, 9.359, 24.629], [5.107, 6.55, 24.579], [3.359, 5.257, 24.205], [10.354, 1.26, 22.618], [3.36, 0.006, 24.206], [1.604, 6.551, 24.572], [7.1, 9.842, 19.426], [1.603, 1.303, 24.575], [10.446, 1.206, 20.443], [10.225, 6.402, 20.455], [4.458, 6.622, 16.975], [6.858, 0.008, 24.205], [3.36, 3.787, 22.814], [8.606, 2.672, 23.103], [8.574, 7.56, 20.9], [6.854, 3.788, 22.815], [3.359, 1.26, 22.623], [5.108, 9.358, 24.632], [0.53, 0.975, 15.456], [6.852, 6.511, 22.623], [8.224, 3.316, 17.153], [6.855, 9.039, 22.813], [3.333, 2.481, 19.054], [10.357, 6.51, 22.619], [8.606, 7.923, 23.103], [6.856, 5.256, 24.207], [3.721, 4.928, 16.492], [6.249, 2.052, 18.746], [1.656, 8.924, 19.211], [1.931, 3.882, 17.182], [5.188, 8.97, 19.396], [1.61, 4.109, 24.629], [3.359, 6.51, 22.621], [5.111, 1.301, 24.581], [6.895, 4.641, 19.14], [8.609, 6.548, 24.573], [5.102, 3.741, 19.311], [6.922, 6.243, 20.507], [10.358, 3.785, 22.814], [5.107, 7.92, 23.104], [1.609, 2.672, 23.101], [10.358, 5.257, 24.202], [9.661, 5.335, 18.582], [6.849, 1.102, 20.441], [1.718, 10.46, 20.592], [5.106, 2.67, 23.105], [6.856, 1.262, 22.621], [9.542, 4.049, 9.9], [4.953, 5.137, 14.807], [0.321, 10.192, 13.954], [4.947, 0.985, 16.13], [8.639, 1.293, 19.162], [6.346, 2.066, 16.658], [0.115, 2.783, 19.049], [7.008, 2.822, 15.023], [10.138, 2.713, 15.166], [9.275, 5.457, 15.824], [3.607, 10.139, 16.598], [0.199, 3.063, 11.115], [2.149, 6.13, 15.848], [1.698, 7.477, 13.498], [8.567, 2.413, 21.061], [8.436, 8.311, 17.556], [8.658, 10.109, 18.051], [0.015, 7.892, 15.732], [1.806, 7.82, 15.38], [10.221, 9.951, 19.355], [7.475, 0.571, 16.867], [2.021, 8.951, 17.128], [3.441, 9.042, 15.113], [9.692, 6.821, 17.205], [1.837, 3.684, 18.993], [6.34, 7.21, 18.666], [8.668, 3.786, 15.395]]}, "structure_after_r2SCAN": {"cell_angstrom": [10.5, 10.5, 30.0], "elements": "O Si O Si O O O Si O O Si Si O O Si Si O Si O Si O O O O O O Si O O Si Si O Si O O O O O O O O O Si O Si Si Si Si O O O O O O O O Si Si O O O O Si Si O O Si O O O O Si O O Hf O Hf O O O O O O O Hf Hf O Hf O O O O O O O O O O O Hf O Hf O O O Hf Hf O Hf O Hf O O O O Hf O O O O O Hf Hf Hf O Hf O Hf O O O O O Hf Hf O Hf Hf Hf O Hf O Hf O O O O O O Nb O O O O Nb Sn O O O O Nb O Nb O O O O Sn Nb O Nb", "tags": "100110101110011100010110001110011100100000011001011110001000101100111110121121111111111222122111222222212111222122212121222111112221211222211122111111111111111111111111111", "positions_angstrom": [[6.23, 1.555, 12.272], [8.084, 5.656, 6.792], [2.458, 1.23, 7.988], [10.047, 0.218, 12.643], [4.059, 5.816, 10.015], [4.621, 7.228, 5.697], [2.3, 3.633, 10.085], [8.967, 0.831, 7.376], [3.936, 7.85, 12.076], [6.028, 8.07, 10.65], [3.484, 4.576, 10.897], [7.81, 8.662, 6.993], [7.625, 8.585, 8.626], [8.534, 6.048, 11.074], [2.596, 6.955, 12.201], [6.663, 9.231, 9.738], [8.011, 5.58, 8.42], [2.859, 3.557, 5.959], [8.404, 7.239, 6.465], [6.481, 5.957, 14.351], [5.014, 1.647, 7.434], [7.033, 6.802, 15.654], [0.094, 1.742, 12.518], [6.356, 9.006, 6.361], [0.539, 3.223, 8.156], [4.599, 8.04, 8.16], [6.031, 2.831, 11.302], [7.829, 5.18, 13.725], [6.146, 6.922, 13.092], [5.016, 5.669, 6.111], [3.93, 6.607, 8.586], [7.445, 10.253, 10.729], [1.221, 7.402, 9.408], [2.794, 5.309, 12.164], [9.648, 1.973, 6.427], [4.716, 5.544, 7.689], [1.157, 1.432, 10.036], [10.43, 6.488, 9.144], [6.643, 5.344, 6.027], [5.637, 10.237, 8.95], [2.336, 6.854, 8.344], [2.965, 3.714, 7.57], [6.07, 1.26, 8.581], [7.223, 3.865, 11.555], [5.516, 8.089, 12.205], [10.417, 3.417, 6.638], [4.815, 8.59, 6.631], [6.219, 7.265, 17.001], [9.85, 0.458, 8.67], [10.272, 10.006, 11.202], [8.455, 0.212, 13.029], [4.024, 4.869, 18.708], [1.662, 7.219, 10.928], [3.967, 4.629, 5.364], [7.546, 1.38, 7.934], [0.984, 8.976, 9.236], [7.035, 0.146, 12.261], [3.644, 0.997, 6.846], [3.87, 9.921, 6.416], [9.304, 4.615, 6.407], [4.595, 3.57, 11.467], [1.226, 3.705, 5.655], [9.14, 5.584, 9.613], [8.346, 4.849, 12.19], [8.76, 9.914, 6.588], [3.258, 1.998, 5.599], [0.395, 10.435, 9.765], [6.004, 9.521, 12.811], [6.005, 2.312, 9.778], [9.785, 4.164, 12.522], [4.086, 10.188, 18.581], [2.073, 2.758, 8.522], [2.064, 4.997, 20.228], [3.918, 8.886, 22.716], [9.189, 3.492, 19.134], [5.651, 3.509, 17.059], [2.165, 7.772, 23.001], [2.2, 2.291, 20.847], [2.809, 0.747, 15.843], [5.6, 5.061, 20.684], [5.616, 10.312, 20.686], [0.893, 7.28, 18.66], [5.718, 2.321, 20.869], [9.245, 4.867, 20.716], [3.932, 0.928, 20.423], [3.88, 6.168, 20.407], [3.944, 7.704, 19.186], [10.916, -0.142, 24.104], [9.165, 3.956, 24.53], [5.664, 3.956, 24.537], [5.809, 8.852, 17.121], [9.167, 1.15, 24.479], [2.168, 9.21, 24.528], [5.825, 7.554, 20.888], [10.549, 0.12, 16.771], [2.072, 7.511, 20.883], [10.915, 8.886, 22.715], [9.164, 9.208, 24.53], [5.665, 6.399, 24.48], [3.917, 5.106, 24.106], [10.913, 1.109, 22.519], [3.918, -0.145, 24.107], [2.163, 6.4, 24.473], [7.62, 9.714, 19.31], [2.162, 1.152, 24.476], [10.968, 1.062, 20.35], [10.761, 6.236, 20.375], [4.812, 6.521, 16.883], [7.416, -0.144, 24.106], [3.918, 3.636, 22.715], [9.164, 2.52, 23.004], [9.117, 7.411, 20.786], [7.412, 3.637, 22.716], [3.917, 1.109, 22.524], [5.666, 9.207, 24.533], [0.936, 0.896, 15.32], [7.41, 6.36, 22.524], [8.715, 3.192, 17.059], [7.413, 8.888, 22.714], [3.894, 2.353, 18.983], [10.915, 6.358, 22.52], [9.164, 7.771, 23.004], [7.414, 5.105, 24.108], [4.144, 4.764, 16.457], [6.793, 1.928, 18.642], [2.16, 8.779, 19.162], [2.448, 3.65, 17.142], [5.71, 8.844, 19.296], [2.168, 3.958, 24.53], [3.917, 6.359, 22.522], [5.669, 1.15, 24.482], [7.439, 4.513, 19.051], [9.167, 6.397, 24.474], [5.644, 3.615, 19.215], [7.458, 6.103, 20.413], [10.917, 3.634, 22.715], [5.666, 7.769, 23.005], [2.167, 2.52, 23.002], [10.917, 5.106, 24.103], [10.222, 5.16, 18.475], [7.384, 0.968, 20.35], [2.253, 10.327, 20.511], [5.665, 2.519, 23.007], [7.414, 1.111, 22.522], [9.552, 4.026, 9.87], [5.266, 4.988, 14.722], [0.418, 10.158, 13.867], [5.401, 0.878, 16.094], [9.159, 1.154, 19.061], [6.846, 1.933, 16.57], [0.638, 2.633, 18.971], [7.512, 2.686, 14.924], [10.664, 2.714, 15.104], [9.616, 5.419, 15.725], [4.077, 9.986, 16.498], [0.23, 3.027, 11.074], [2.523, 5.877, 15.767], [1.896, 7.424, 13.535], [9.12, 2.261, 20.961], [8.948, 8.172, 17.489], [9.161, 9.977, 17.958], [0.513, 7.829, 15.761], [2.296, 7.622, 15.403], [10.749, 9.817, 19.247], [7.964, 0.428, 16.76], [2.547, 8.792, 17.094], [3.92, 8.797, 15.053], [10.184, 6.676, 17.148], [2.367, 3.52, 18.972], [6.794, 7.046, 18.532], [9.129, 3.704, 15.314]]}, "run_times": ["melt and quench of 2 cells with the learned potential PET-MAD, 64 runs (171 atoms): 3,361 to 6,929 s each on 4 vCPUs (AMD EPYC, Intel Xeon).", "r²SCAN relaxation, 128 runs (171 atoms): 155 to 892 s each on 16 vCPUs (AMD EPYC, Intel Xeon).", "HSE06 single point, 4 runs (171 atoms): 633 to 824 s each on 16 vCPUs (AMD EPYC, Intel Xeon)."]}